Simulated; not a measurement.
{"formula": "YPd2O4", "space_group": "I4_1/a", "property": "optical response and colour of a metal", "method": {"name": "r²SCAN", "program": "dft", "known_error": "In our tests on 21 metals, its reflectance near 633 nm missed the measured one by 4 percentage points in the median, but by 19 to 28 in copper, TiN and AuAl₂, and in an earlier test by 38 in VN."}, "notes": ["The spectrum is that of independent particles, without local fields or spin–orbit coupling. The free electrons' damping isn't calculated, but taken as 0.1 eV. The transitions between bands are smeared by 0.1 eV, and their lifetimes, which would smooth peaks and dips, are left out.", "A reflectance is a flat surface's at normal incidence, and the colour is that of its mirror reflection in daylight. They and ε are means over polarisations. The film is free-standing and has that mean ε, and the sunlight is AM1.5G. The sphere is far smaller than the wavelength, and a value for a range is a mean over photon energy. The dip is the lowest clear local minimum from 390 to 750 nm, and its place is only rough.", "The lowest plasmon is taken as the first energy at which ε₁ rises through zero with an ε₂ under 2, or under 5 if that zero is sharp."], "values": {"unscreened_plasma_energy_of_free_electrons_eV": 2.75, "least_unscreened_plasma_energy_over_polarisations_eV": 0.31, "polarisation_of_plasmon_and_onset": "across c", "lowest_plasmon_eV": null, "interband_onset_eV": null, "reflectance_percent": {"450 nm": 28, "550 nm": 19, "633 nm": 14, "650 nm": 14}, "permittivity_at_633_nm": {"ε1": 4.6, "ε2": 1.5}, "dip_in_reflectance": {"wavelength_nm": 650, "reflectance_percent": 14}, "interband_ε2": {"0.5 eV": 4.6, "0.75 eV": 2.9, "1 eV": 3.0, "1.25 eV": 3.1, "1.5 eV": 3.0, "2 eV": 1.2, "3 eV": 5.6, "5 eV": 3.8}, "colour_CIELAB": {"L*": 51, "a*": -3, "b*": -15, "C*": 15}, "sunlight_absorbed_by_an_opaque_piece_percent": 70, "daylight_through_a_10_nm_film_percent": 80, "width_of_hyperbolic_range_eV": 0.8, "absorption_of_a_small_sphere_in_water_um2_per_um3": {"400 to 700 nm": 5.4, "700 to 1350 nm": 15}, "mean_interband_ε2_from_800_to_2500_nm": 3.2}, "structure": {"origin_choice": 2, "cell": {"a": 5.746, "c": 10.009}, "sites": [["Y", "4a", 0, 0.25, 0.125], ["Pd", "8d", 0, 0, 0.5], ["O", "16f", 0.1557, 0.0596, 0.3229]], "relaxed_in": "r²SCAN", "starting_structure": "a calculated one from the Materials Project"}, "ground_state": {"method": "r²SCAN", "program": "dft", "energy_above_hull_meV_per_atom": 0, "magnetic_order": "none"}, "notes_on_the_results": {"notes": ["The free electrons' plasma energy is 2.75 eV (3.4 across c and 0.3 along c). The plasmon is given for light polarised across c, where the crystal conducts best. That polarisation's ε₁ first rises through zero at 1.34 eV, but with an ε₂ of 3.1 that is too damped to count as a plasmon. With such a loss a zero counts only if its width is under a fifth of its energy, and this one's width is 0.77 eV. That polarisation has no plasmon up to 24 eV. By axis, the lowest plasmons are: none under 8 eV (a zero at 1.34 eV is too damped) across c and 6.20 eV along c.", "Up to 8 eV, the mean ε₂ of the transitions between bands has local peaks of 11 at 3.6 eV, 4.7 at 5.6 eV and 4.8 at 7.2 eV. For light polarised across c, the ε₂ of the transitions between bands is already over 1 at 0.3 eV, the lowest energy that is looked at, so no onset is given. But it falls under 1 higher up. Counting only energies below 5 eV, it stays there longest from 2.06 eV, and that stretch ends at 2.35 eV.", "At 633 nm, by axis, ε is 3.0 + 1.5i across c and 7.8 + 1.5i along c. Depending on the polarisation, it reflects 10% across c and 23% along c, a contrast of 13 points.", "Between 0.5 and 5 eV, a small sphere of it in water absorbs with its most prominent peak at 1.11 eV, where its cross-section for each volume is 26 μm² per μm³ and ε is −3.1 + 3.1i for the polarisation that absorbs most. By 5 eV that cross-section has risen further, to 37. The sphere's plasmon needs ε₁ near −3.5 and a small ε₂.", "From 0.3 eV, the lowest energy that is looked at, to 1.10 eV the crystal is hyperbolic: ε₁ is negative for one polarisation and positive for another, and in both larger in size than ε₂. The loss matters least at 0.60 eV, where ε is −28 + 9.1i across c and 11 + 1.9i along c. Its upper end is set by the negative ε₁, and just beyond it ε is −3.1 + 3.1i across c."]}, "run_times": {"this_property": ["r²SCAN single point with independent-particle optics (14 atoms, 432 k-points, 84 empty bands): 20 min on 16 vCPUs (AMD EPYC)."]}}